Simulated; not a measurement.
{"formula": "Ba2Ga2SiO7", "space_group": "P2_1", "property": "Seebeck coefficient against doping and temperature", "of": {"carriers": "electrons"}, "method": {"name": "Boltzmann equation at a constant relaxation time, on r²SCAN's bands with spin–orbit coupling", "program": "The DFT code and BoltzTraP2 26.3.1", "known_error": "In our only tests with gaps over 1 eV in r²SCAN, on three oxides and TiCoSb, whose gaps reach 2.2 eV, it fell short of all 14 measured coefficients, typically by a third. Our checks add no k-points between the lines that a note describes, so a value can occasionally be off by several times what they show, above all where many bands cross near an edge, as in a supercell."}, "notes": ["Each mass is that of one parabolic band with as many electrons and the same conductivity or Seebeck coefficient.", "The values without an axis are for grains of all orientations side by side. In so low a symmetry the axes are the conductivity's principal ones, which are found anew at each doping and temperature.", "While one sign of carrier conducts, the coefficient depends on how the relaxation time changes with energy, and not on its length. The second set of values has scattering in proportion to the density of states, which in doped crystals missed measurements by more, nearly always falling short, and sometimes had the wrong sign.", "The highest power factor is sought among the dopings of 10¹⁷ to 10²¹ per cm³ that give the coefficient the carriers' own sign, and leave the Fermi level within 0.5 eV of the gap.", "Doping only moves the Fermi level in the static crystal's bands, which is crude at 10²¹ per cm³. Phonon drag and polarons are left out, and whether the crystal can be so doped or so heated isn't calculated.", "The remaining notes are on the crystal's structure and ground state.", "The gap in r²SCAN is typically 20 to 30% too narrow, by our tests."], "caution": "Some of these results are doubtful; see the notes after them.", "structure": {"cell": {"a": 5.602, "b": 8.142, "c": 8.146, "beta": 89.99}, "sites": [["Ba", "2a", 0.0022, 0, 0.0919], ["Ba", "2a", 0.0144, 0.6757, 0.4176], ["Ga", "2a", 0.4751, 0.4773, 0.6082], ["Ga", "2a", 0.4994, 0.3354, 0.2456], ["Si", "2a", 0.4616, 0.1953, 0.8902], ["O", "2a", 0.2064, 0.9796, 0.3869], ["O", "2a", 0.2531, 0.6953, 0.1038], ["O", "2a", 0.3129, 0.6654, 0.6808], ["O", "2a", 0.318, 0.4144, 0.4157], ["O", "2a", 0.3307, 0.2518, 0.0647], ["O", "2a", 0.3386, 0.0158, 0.8441], ["O", "2a", 0.3494, 0.3217, 0.7543]], "relaxed_in": "r²SCAN", "starting_structure": "a guess, made by putting other elements into another crystal's structure, and relaxing or resizing it with learned potentials"}, "values": {"net_doping_per_cm3": [1e+18, 1e+19, 1e+20, 1e+21], "seebeck_coefficient_microvolt_per_K": {"300 K": [-381, -192, -58, null], "600 K": [-471, -277, -109, null], "900 K": [-525, -329, -149, null]}, "seebeck_coefficient_with_scattering_by_density_of_states_microvolt_per_K": {"300 K": [-336, -152, -36, null], "600 K": [-423, -230, -72, null], "900 K": [-474, -279, -105, null]}, "seebeck_coefficient_by_axis_microvolt_per_K": {"best conducting": {"300 K": [-381, -192, -59, null], "600 K": [-472, -277, -109, null], "900 K": [-526, -330, -150, null]}, "second": {"300 K": [-381, -193, -59, null], "600 K": [-472, -277, -109, null], "900 K": [-525, -329, -149, null]}, "third": {"300 K": [-381, -192, -58, null], "600 K": [-471, -276, -108, null], "900 K": [-524, -328, -148, null]}}, "conductivity_over_relaxation_time_1e18_per_ohm_m_s": {"300 K": [0.066, 0.66, 6.2, null], "600 K": [0.064, 0.64, 6.1, null], "900 K": [0.062, 0.62, 5.9, null]}, "conductivity_over_relaxation_time_by_axis_1e18_per_ohm_m_s": {"best conducting": {"300 K": [0.071, 0.7, 6.6, null], "600 K": [0.068, 0.68, 6.5, null], "900 K": [0.066, 0.66, 6.3, null]}, "second": {"300 K": [0.071, 0.7, 6.6, null], "600 K": [0.068, 0.68, 6.5, null], "900 K": [0.066, 0.66, 6.3, null]}, "third": {"300 K": [0.058, 0.58, 5.4, null], "600 K": [0.056, 0.56, 5.3, null], "900 K": [0.054, 0.53, 5.1, null]}}, "fermi_level_above_the_conduction_band_bottom_eV": {"300 K": [-0.05, 0.02, 0.18, null], "600 K": [-0.15, -0.03, 0.17, null], "900 K": [-0.28, -0.1, 0.14, null]}, "conductivity_mass_in_electron_masses": {"300 K": [0.42, 0.43, 0.45, null], "600 K": [0.44, 0.44, 0.46, null], "900 K": [0.46, 0.46, 0.48, null]}, "seebeck_mass_in_electron_masses": {"300 K": [0.42, 0.42, 0.43, null], "600 K": [0.42, 0.42, 0.43, null], "900 K": [0.43, 0.43, 0.43, null]}, "highest_power_factor_over_relaxation_time_1e10_W_per_m_K2_s": {"300 K": 2.7, "600 K": 7.4, "900 K": 13}, "doping_at_that_power_factor_per_cm3": {"300 K": 2e+19, "600 K": 7e+19, "900 K": 1e+20}, "seebeck_coefficient_at_that_power_factor_microvolt_per_K": {"300 K": -130, "600 K": -132, "900 K": -136}, "gap_of_these_bands_eV": 3.98}, "ground_state": {"method": "r²SCAN", "program": "dft", "energy_above_hull_meV_per_atom": 0, "magnetic_order": "none"}, "notes_on_the_results": {"notes": ["The bands have a gap of 3.98 eV, against a gap of 3.99 eV without spin–orbit coupling.", "Within 0.3 eV of their bottom, the conduction bands have minima at Γ (one valley).", "The sums count the calculated bands' states within 1.2 eV of the band edges, with BoltzTraP2's limit on the Fermi function's argument (fd._FD_XMAX) set to 60. For the second set, our script finds the mean squared velocity at each energy in bins of 0.005 meV, on up to eight randomly shifted k-meshes.", "BoltzTraP2 interpolated the bands from 1,106 k-points that symmetry leaves distinct, and misses further points near the edges by about 1 meV. The crystal's lattice planes lie up to 8.1 Å apart, so each k-point near a band edge was put on a line of 16 across the zone, at right angles to those planes. As a check, the sums were repeated with lines of half as many, and with a Fourier series that is smoother from one line to the next, each time with other random shifts. That changes the given tables of Seebeck coefficients and conductivities by 1% or less, with a coefficient's size taken as at least 86 μV/K and at most 500.", "A null Seebeck coefficient at one doping is where the Fermi level would lie over 0.5 eV beyond the gap, which wasn't calculated."]}, "run_times": {"this_property": ["r²SCAN+SOC single point with band energies, 3 runs (24 atoms, 24 k-points): from 50 s (bands at 42 k-points) to 2.7 min (bands at 150 k-points) on 16 vCPUs (Intel Xeon), summing to 4.7 min.", "r²SCAN+SOC single point with band energies, 5 runs (24 atoms, 24 k-points): from 4.1 min (bands at 184 k-points) to 12 min (bands at 183 k-points) on 16 vCPUs (Intel Xeon), summing to 38 min.", "BoltzTraP2, band interpolation and Boltzmann transport, 3 runs (24 atoms, 34 bands): from 38 s (559 irreducible k-points) to 41 s (1,106 irreducible k-points) on 4 vCPUs (AMD EPYC), summing to 2.0 min.", "BoltzTraP2, band interpolation and search for valleys (24 atoms, 34 bands, 194 irreducible k-points): 3 s on 4 vCPUs (Intel Xeon).", "Together these used 11 vCPU-hours."]}}